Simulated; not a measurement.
{"formula": "VO2", "space_group": "C2/m", "property": "magnetic ground state among collinear orders", "method": {"name": "r²SCAN+U (U = 1 eV on V)", "program": "dft", "known_error": "On oxides and halides with a U in our tests, it told rightly whether a magnet has a net moment or is an antiferromagnet in 158 of 184, missed measured ordered moments by 0.3 μB on average, and gave an order to 10 of 11 that really have none."}, "notes": ["The moments are spins alone, and a site's is that within a sphere whose radius is about 0.4 of its atom's shortest bond.", "A label such as V1 counts that element's sites, in the structure's order.", "A real form can lie above another if it is made at high pressure or temperature. DFT can also misrank two forms, as r²SCAN puts rutile above anatase, and hcp Co above bcc.", "A U can give moments to a compound with one d electron that really has none, as it does the metal SrVO₃, and VO₂, whose ions really pair."], "caution": "Some of these results are doubtful; see the notes after them.", "values": {"magnetic_order": "ferromagnetic", "kind_of_order_is_decided_in_this_method": false, "net_moment_μB_per_formula_unit": 1.0, "magnetisation_T": 0.39, "site_moments_μB": {"V1": 0.85, "V2": 0.81, "O1": -0.03, "O2": -0.06, "O3": -0.05}, "list_of_orders": [{"order": "parallel spins", "energy_meV_per_magnetic_atom": 0}, {"order": "spins opposed in all of the V1–V1 pairs at 2.87 Å, half of the V2–V2 pairs at 3.00 Å, none of the V1–V2 pairs at 3.44 Å, none at 3.49 Å and half at 3.56 Å", "energy_meV_per_magnetic_atom": 5.2}, {"order": "spins opposed in none of the V1–V1 pairs at 2.87 Å, half of the V2–V2 pairs at 3.00 Å, half of the V1–V2 pairs at 3.44 Å, half at 3.49 Å and none at 3.56 Å", "energy_meV_per_magnetic_atom": 10.1}]}, "structure": {"cell": {"a": 8.878, "b": 5.993, "c": 4.458, "beta": 90.48}, "sites": [["V", "4g", 0, 0.2396, 0], ["V", "4i", 0.2582, 0, 0.4866], ["O", "4i", 0.0972, 0, 0.7979], ["O", "4i", 0.3956, 0, 0.1997], ["O", "8j", 0.149, 0.2561, 0.2984]], "relaxed_in": "r²SCAN+U (U = 1 eV on V)", "starting_structure": "a calculated one from the Materials Project"}, "measured": ["Measurements find no magnetic order, down to 10 K, by magnetic susceptibility, on a polycrystal, for the crystal whose published structure has space group P2_1/c (Zhang et al., Scientific Reports, 2018)."], "ground_state": {"method": "r²SCAN+U", "program": "dft", "energy_above_hull_meV_per_atom": 9}, "notes_on_the_results": {"notes": ["By their coarse meshes of k-points, the list's energies can be several meV off.", "The crystal lies 9 meV per atom above another structure of this formula, one from our own calculations in space group P2_1/c.", "The magnetic order is undecided, since the lowest states are too close to rank with confidence. One of them has opposed spins and no net moment, and the values are for another.", "This is the lowest state found from 21 collinear starts. The list's distances and energies, per V, are from rougher runs with fewer k-points, on the structure relaxed from parallel spins. With the two compared states relaxed and with the full k-points, the best other state lies within 0.1 meV per V of it. The best other state turns over less often than the simplest orders do, as with two layers up and two down. Against parallel spins, one of the simplest lies at +10.6 meV per V with the full k-points, and any that had only a rougher run may lie lower. The gap depends on the order: in r²SCAN+U and on the same k-points, another state, with opposed spins and no net moment, has a gap that is 0.49 eV wider. The list leaves out further states, from +10.5 up.", "The electrons with a U may settle in several states, and this is the lowest that a search found in this cell."]}}